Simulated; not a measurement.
{"formula": "Y5Zn2Se2", "space_group": "Cmce", "property": "Bader charges", "method": {"name": "r²SCAN, with Bader's analysis of the density", "program": "our DFT code", "known_error": "In our tests on over 100 crystals, our DFT code's and VASP's mean charges of an element differed by 0.01 e in the median, and by about 0.3 e at most, in perchlorates, where our DFT code's match a calculation with all the electrons."}, "notes": ["Sites are numbered by element in the order of the structure's list, and are given only where an element's atoms differ by 0.05 e or more.", "A Bader charge is not an oxidation state: in a salt it's usually smaller, and in an alloy it also counts how the atoms share the space.", "Our own script averages the atoms' charges, and gives any maximum of the density on a bond between two like atoms of a non-metal or metalloid to those atoms.", "Electrons between the atoms, as in an electride, count as an atom's unless the density has a maximum there."], "caution": "The crystal's structure or ground state is in some doubt; see the notes after the results.", "values": {"mean_charges_e": {"Y": 1.49, "Zn": -2.07, "Se": -1.67}, "charges_of_unlike_sites_e": {"Y1": 1.43, "Y2": 1.51}, "mean_basin_volumes_Å3": {"Y": 18.1, "Zn": 30.8, "Se": 33.2}}, "structure": {"cell": {"a": 14.847, "b": 7.715, "c": 7.64}, "sites": [["Y", "4a", 0, 0, 0], ["Y", "16g", 0.1357, 0.169, 0.3379], ["Zn", "8f", 0, 0.1249, 0.6215], ["Se", "8d", 0.2004, 0, 0]], "relaxed_in": "r²SCAN", "starting_structure": "a calculated one from the Alexandria database"}, "ground_state": {"method": "r²SCAN", "program": "our DFT code", "energy_above_hull_meV_per_atom": 78, "magnetic_order": "ferromagnetic", "kind_of_order_is_decided_in_this_method": false}, "notes_on_the_results": {"notes": ["The remaining notes are on the crystal's structure and ground state.", "The magnetic order is undecided, since the lowest states are too close to rank with confidence. DFT often gives a metal weak moments that the real one lacks, so this one's may not be real."]}, "run_times": {"this_property": ["Our DFT code, r²SCAN single point with Bader charges (18 atoms, 200 k-points, spin-polarised): 46 s on 16 vCPUs (AMD EPYC)."]}}